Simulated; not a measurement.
{"formula": "SrAu2O4", "space_group": "I4_1/a", "property": "point defect", "of": {"defect": "Au on Sr's site"}, "method": {"name": "r²SCAN supercell at one k-point, searched from several starting structures in PBEsol, corrected for its size, and set against HSE06's band edges", "program": "VASP 6.6.1, with our DFT code for the band edges and the permittivity, and pydefect 0.10.1 for the correction", "known_error": "This sort of defect wasn't checked systematically, but donors' levels deeper than 0.1 eV were 0.4 eV from measured ones on average, and anion vacancies' 0.6 eV; formation energies were 0.5 eV off for Schottky and Frenkel pairs, nearly all in halides, and a like calculation of neutral oxygen vacancies was 0.8 eV off."}, "notes": ["Charges from +3 to −1 were calculated, in a supercell of 70 atoms whose images lie 10.2 Å apart. There, at one mean-value k-point, away from Γ, VASP relaxed 17 defect structures with PBEsol, and then, with r²SCAN, the best at each charge that the defect held. A relaxation stops, often at its first step in the second functional, once it is predicted to gain under 4 meV more in the first or 8 meV in the second, and that gain is counted. One that runs out of steps may have up to 50 meV left. The size correction (after Kumagai and Oba) uses a static permittivity of 8.9 to 10.8 by axis.", "Where Au has a partly filled d or f shell, its levels are less sure, since r²SCAN misplaces such a shell.", "Each charge's spin was chosen at a k-point that splits degenerate levels, and in PBEsol unless another came close there, so a higher one may be the true one. Only the nearest neighbours are listed, so longer bonds may be left out. HSE06 often makes so wide a gap too narrow, by a few tenths of an eV or, in the widest, by over 2 eV, so levels may lie further from one edge or both than is given, and one just inside the true gap may be missed. The edges' error also passes into the formation energies of charged states, and of those with a shallow or localised carrier.", "The remaining notes are on the crystal's structure and ground state.", "In our tests on compounds of Rh, Ir, Pd, Pt or Au with oxygen or a halogen, the gap in r²SCAN was typically 30 to 50% narrower than HSE06's, which may itself be too wide.", "With spin–orbit coupling a gap in r²SCAN is usually too narrow, so it needn't be nearer the real one than the gap without."], "caution": "Some of these results are doubtful; see the notes after them.", "structure": {"origin_choice": 2, "cell": {"a": 6.213, "c": 10.188}, "sites": [["Sr", "4a", 0, 0.25, 0.125], ["Au", "8d", 0, 0, 0.5], ["O", "16f", 0.151, 0.4692, 0.3268]], "relaxed_in": "r²SCAN", "starting_structure": "a measured one from the Crystallography Open Database"}, "values": {"host_band_gap_eV": 3.25, "stable_charges": null, "transition_levels": [{"charges": "+1/0", "above_valence_band_eV": null, "below_conduction_band_eV": null}, {"charges": "0/-1", "above_valence_band_eV": 2.0, "below_conduction_band_eV": 1.25}], "formation_energy_with_fermi_level_at_valence_band_top_eV": {"+1": null, "0": 3.64, "-1": 5.64}, "formation_energy_with_fermi_level_in_mid_gap_eV": 3.64, "growth_for_these_energies": {"chemical_potentials_from_elements_at_0_K_eV": {"Au": 0.0, "Sr": -5.19}, "in_equilibrium_with": ["elemental Au", "solid Sr₅Au₂O₈ from the Materials Project"]}, "unpaired_electrons": {"+1": 0, "0": 1, "-1": 0}, "capture_of_a_carrier": {"charge_before": -1, "captures": "hole", "zero_phonon_line_eV": 2.0, "relaxation_energy_eV": 0.24, "mean_phonon_energy_meV": 31, "huang_rhys_factor": null, "classical_barrier_to_nonradiative_capture_eV": null, "emission_peak_if_radiative_eV": 1.77, "emission_width_at_300_K_eV": 0.28}}, "ground_state": {"method": "r²SCAN", "program": "our DFT code", "energy_above_hull_meV_per_atom": 0, "magnetic_order": "none"}, "notes_on_the_results": {"notes": ["Aligned by the mean electrostatic potential, HSE06's valence-band top lies 0.92 eV below r²SCAN's, and its conduction-band bottom 0.43 eV above r²SCAN's, whose gap is 1.90 eV with the supercell's settings. These values leave out spin–orbit coupling, which narrows the ground state's gap by 0.11 eV. Unless it is said below, a deep level stays put while those edges move, so its depth changes by that edge's shift.", "At a charge of +1, it has 8 O at 2.27 to 2.71 Å, where Sr had 8 O at 2.61 to 2.64 Å. At a charge of 0, with one unpaired electron and 46% of the atoms' spin on one Au, it has 8 O at 2.37 to 2.71 Å, where Sr had 8 O at 2.61 to 2.64 Å. At a charge of −1, it has 8 O at 2.54 to 2.68 Å, where Sr had 8 O at 2.61 to 2.64 Å.", "By these energies the crystal can't form from O₂ at 1000 K and 1 bar (−1.10 eV for O), so the growth that needs the least of that gas is taken, whether or not it is the best.", "At a charge of −1 the defect can capture a hole from the valence-band top, which frees 2.00 eV. The atoms then move, by 3.2 amu^½ Å in mass-weighted distance, and give 0.24 eV to phonons, so the emission peaks at 1.77 eV. Of that relaxation, 0.10 eV is the correction for the cell's size, mostly for the ions' polarisation beyond it. The motion and its forces are only those within the cell. By the forces that set off that motion, the phonons' mean energy is 31 meV. That makes the band 0.20 eV wide at half its height in the cold, and 0.28 eV at 300 K. The classical barrier to capture and the Huang–Rhys factor are too sensitive to the small forces that were left on the initial structure to be given. Any error in HSE06's gap passes into these energies. Stiff modes rule the phonons' mean energy, so a Huang–Rhys factor made from it would be a lower bound. This isn't the light of a transition within Au's own d or f shells, which wasn't calculated. In our tests in GaN, this method's emission peaks were 0.15 to 0.9 eV too low.", "This method gives each carrier all of its band edge's move from r²SCAN to HSE06, or none of it, though a carrier may really take a part. Carriers that several atoms near the defect share are given none, which may leave the calculated state too low at a charge of +1 and 0. So the energy at a charge of +1 turns on that, and isn't settled. That leaves the list of stable charges and the level (+1/0) unsettled.", "These numbers aren't settled, and are only for information. The charges that came out stable are +1, 0 and −1. With the Fermi level at the valence-band top, the formation energy came out at 2.55 eV at a charge of +1. Counted from the valence-band top, the runs put the level (+1/0) at 1.09 eV."]}, "run_times": {"this_property": ["Our DFT code, r²SCAN single point (14 atoms, 4×4×4 k-mesh): 8 s on 4 vCPUs (AMD EPYC).", "Our DFT code, HSE06 single point with band energies (14 atoms, 4×4×4 k-mesh, bands at 2 k-points): 44 s on 16 vCPUs (AMD EPYC).", "Our DFT code, r²SCAN single point with band energies (14 atoms, 5×5×5 k-mesh, bands at 4 k-points): 10 s on 4 vCPUs (AMD EPYC).", "Our DFT code, r²SCAN DFPT Γ-point phonons, permittivity and Born charges with their ground state (14 atoms, 75 k-points, further k-points of its own for the field's response): 20 s on 16 vCPUs (AMD EPYC).", "pydefect, finite-size charge corrections, 17 runs: 2 to 3 s each on 4 vCPUs, summing to 39 s.", "Its runs, timed or not, include those on the perfect crystal, and any on an element, but not those behind its hull of competing phases."]}}